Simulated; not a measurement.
{"series": "Wet etching by water, with 3 further water molecules: Si(SiH₃)–SiH₃, with H or OH on the centre", "what_changes": "the number of OH groups on the centre", "about": "These values are gathered from the members' own records, and the series may have further members that aren't given here. A pair of members is compared in the methods that have both. The methods disagree on it if two put it in opposite orders, each by more than any stated margin, and it's otherwise too close to tell if one is within that margin. Signs are counted likewise. A percentage is null where the mean size is within the margin. Agreement between methods doesn't show that they're right.", "quantities": [{"quantity": "the free-energy barrier at 25 °C, in kJ/mol, as the largest rise from the separate reactants, their complex or an intermediate", "methods_and_checks": ["Each cluster is a free molecule, whose name gives the bond that breaks after a dash, or as atoms 1 and 2 of its SMILES, and one step's rate isn't a film's etch rate. The functionals' values are def2-TZVPD single points by PySCF 2.15.1, in SMD water unless another continuum is named, on B3LYP-D4's structures, which a learned potential proposed, and with B3LYP-D4's vibrations. Any CCSD(T) is Psi4 1.11's DLPNO, with MP2's correction to the basis limit and ωB97M-V's solvation. The separate reactants are the cluster alone, and the etchant with its waters, each at 1 mol/L but for water, which is pure. Every method's barrier is along the path whose top is the lowest found by ωB97M-V, though it may start from a minimum beside that path, and every method's highest free energy is on that same path, which needn't be the lowest by the other methods. These calculations missed their check against measurements. ωB97M-V's barriers are 13 kJ/mol (17%) off on average for molecules in water, and order 49 of 53 clearly different pairs rightly, but its differences are about as far off as the measured ones are large. Against films' etch rates it's 27 kJ/mol (30%) off for Si, Ge and their compounds, and 44 (54%) too low for metals' oxides. It orders only 24 of 35 clear pairs of films rightly, and wrongly makes nitride faster than silica in dilute HF, and Ge slower than Si in H₂O₂."], "members": [{"member": "SiH₂(SiH₃)–SiH₃", "note": "Direct.", "ωB97M-V": 130.7, "PBE0-D3(BJ)": 128.6, "r²SCAN-D4": 124.9, "LC-ωPBE-D3(BJ)": 140.4, "CCSD(T)": 151.0, "ωB97M-V in C-PCM": 142.5}, {"member": "SiH(SiH₃)(OH)–SiH₃", "note": "Associative.", "ωB97M-V": 100.0, "PBE0-D3(BJ)": 100.6, "r²SCAN-D4": 99.6, "LC-ωPBE-D3(BJ)": 114.8, "CCSD(T)": 114.3, "ωB97M-V in C-PCM": 110.9}, {"member": "Si(SiH₃)(OH)₂–SiH₃", "note": "Direct.", "ωB97M-V": 86.9, "PBE0-D3(BJ)": 82.9, "r²SCAN-D4": 78.1, "LC-ωPBE-D3(BJ)": 101.0, "CCSD(T)": 100.7, "ωB97M-V in C-PCM": 93.7}], "agreement": {"margin": 4.0, "all methods": {"on_each_member's_sign": {"agree": 3, "disagree": 0}, "on_each_pair's_order": {"agree": 3, "disagree": 0}}, "PBE0-D3(BJ) against ωB97M-V": {"on_each_member's_sign": {"agree": 3, "disagree": 0}, "on_each_pair's_order": {"agree": 3, "disagree": 0}, "mean_difference": -1.83, "mean_absolute_difference_as_percent_of_the_mean_size": 2.1, "mean_absolute_difference_in_changes_between_members_as_percent_of_their_mean_size": 10.5}, "r²SCAN-D4 against ωB97M-V": {"on_each_member's_sign": {"agree": 3, "disagree": 0}, "on_each_pair's_order": {"agree": 3, "disagree": 0}, "mean_difference": -5.0, "mean_absolute_difference_as_percent_of_the_mean_size": 4.7, "mean_absolute_difference_in_changes_between_members_as_percent_of_their_mean_size": 19.2}, "LC-ωPBE-D3(BJ) against ωB97M-V": {"on_each_member's_sign": {"agree": 3, "disagree": 0}, "on_each_pair's_order": {"agree": 3, "disagree": 0}, "mean_difference": 12.9, "mean_absolute_difference_as_percent_of_the_mean_size": 12.2, "mean_absolute_difference_in_changes_between_members_as_percent_of_their_mean_size": 11.6}, "CCSD(T) against ωB97M-V": {"on_each_member's_sign": {"agree": 3, "disagree": 0}, "on_each_pair's_order": {"agree": 3, "disagree": 0}, "mean_difference": 16.1, "mean_absolute_difference_as_percent_of_the_mean_size": 15.2, "mean_absolute_difference_in_changes_between_members_as_percent_of_their_mean_size": 14.8}, "ωB97M-V in C-PCM against ωB97M-V": {"on_each_member's_sign": {"agree": 3, "disagree": 0}, "on_each_pair's_order": {"agree": 3, "disagree": 0}, "mean_difference": 9.83, "mean_absolute_difference_as_percent_of_the_mean_size": 9.3, "mean_absolute_difference_in_changes_between_members_as_percent_of_their_mean_size": 11.4}}}, {"quantity": "the path's highest free energy above the separate reactants at 25 °C, in kJ/mol", "methods_and_checks": ["Each cluster is a free molecule, whose name gives the bond that breaks after a dash, or as atoms 1 and 2 of its SMILES, and one step's rate isn't a film's etch rate. The functionals' values are def2-TZVPD single points by PySCF 2.15.1, in SMD water unless another continuum is named, on B3LYP-D4's structures, which a learned potential proposed, and with B3LYP-D4's vibrations. Any CCSD(T) is Psi4 1.11's DLPNO, with MP2's correction to the basis limit and ωB97M-V's solvation. The separate reactants are the cluster alone, and the etchant with its waters, each at 1 mol/L but for water, which is pure. Every method's barrier is along the path whose top is the lowest found by ωB97M-V, though it may start from a minimum beside that path, and every method's highest free energy is on that same path, which needn't be the lowest by the other methods. These calculations missed their check against measurements. ωB97M-V's barriers are 13 kJ/mol (17%) off on average for molecules in water, and order 49 of 53 clearly different pairs rightly, but its differences are about as far off as the measured ones are large. Against films' etch rates it's 27 kJ/mol (30%) off for Si, Ge and their compounds, and 44 (54%) too low for metals' oxides. It orders only 24 of 35 clear pairs of films rightly, and wrongly makes nitride faster than silica in dilute HF, and Ge slower than Si in H₂O₂."], "members": [{"member": "SiH₂(SiH₃)–SiH₃", "ωB97M-V": 130.7, "PBE0-D3(BJ)": 128.6, "r²SCAN-D4": 124.9, "LC-ωPBE-D3(BJ)": 140.4, "CCSD(T)": 151.0, "ωB97M-V in C-PCM": 142.5}, {"member": "SiH(SiH₃)(OH)–SiH₃", "ωB97M-V": 100.0, "PBE0-D3(BJ)": 100.6, "r²SCAN-D4": 99.6, "LC-ωPBE-D3(BJ)": 114.8, "CCSD(T)": 114.3, "ωB97M-V in C-PCM": 110.9}, {"member": "Si(SiH₃)(OH)₂–SiH₃", "ωB97M-V": 86.9, "PBE0-D3(BJ)": 82.9, "r²SCAN-D4": 78.1, "LC-ωPBE-D3(BJ)": 101.0, "CCSD(T)": 100.7, "ωB97M-V in C-PCM": 93.7}], "agreement": {"margin": 4.0, "all methods": {"on_each_member's_sign": {"agree": 3, "disagree": 0}, "on_each_pair's_order": {"agree": 3, "disagree": 0}}, "PBE0-D3(BJ) against ωB97M-V": {"on_each_member's_sign": {"agree": 3, "disagree": 0}, "on_each_pair's_order": {"agree": 3, "disagree": 0}, "mean_difference": -1.83, "mean_absolute_difference_as_percent_of_the_mean_size": 2.1, "mean_absolute_difference_in_changes_between_members_as_percent_of_their_mean_size": 10.5}, "r²SCAN-D4 against ωB97M-V": {"on_each_member's_sign": {"agree": 3, "disagree": 0}, "on_each_pair's_order": {"agree": 3, "disagree": 0}, "mean_difference": -5.0, "mean_absolute_difference_as_percent_of_the_mean_size": 4.7, "mean_absolute_difference_in_changes_between_members_as_percent_of_their_mean_size": 19.2}, "LC-ωPBE-D3(BJ) against ωB97M-V": {"on_each_member's_sign": {"agree": 3, "disagree": 0}, "on_each_pair's_order": {"agree": 3, "disagree": 0}, "mean_difference": 12.9, "mean_absolute_difference_as_percent_of_the_mean_size": 12.2, "mean_absolute_difference_in_changes_between_members_as_percent_of_their_mean_size": 11.6}, "CCSD(T) against ωB97M-V": {"on_each_member's_sign": {"agree": 3, "disagree": 0}, "on_each_pair's_order": {"agree": 3, "disagree": 0}, "mean_difference": 16.1, "mean_absolute_difference_as_percent_of_the_mean_size": 15.2, "mean_absolute_difference_in_changes_between_members_as_percent_of_their_mean_size": 14.8}, "ωB97M-V in C-PCM against ωB97M-V": {"on_each_member's_sign": {"agree": 3, "disagree": 0}, "on_each_pair's_order": {"agree": 3, "disagree": 0}, "mean_difference": 9.83, "mean_absolute_difference_as_percent_of_the_mean_size": 9.3, "mean_absolute_difference_in_changes_between_members_as_percent_of_their_mean_size": 11.4}}}, {"quantity": "the free energy of the whole reaction with the neutral reagent, between separate molecules with no explicit water at 25 °C, in kJ/mol", "methods_and_checks": ["Each cluster is a free molecule, whose name gives the bond that breaks after a dash, or as atoms 1 and 2 of its SMILES, and one step's rate isn't a film's etch rate. The functionals' values are def2-TZVPD single points by PySCF 2.15.1, in SMD water unless another continuum is named, on B3LYP-D4's structures, which a learned potential proposed, and with B3LYP-D4's vibrations. Any CCSD(T) is Psi4 1.11's DLPNO, with MP2's correction to the basis limit and ωB97M-V's solvation. The separate reactants are the cluster alone, and the etchant with its waters, each at 1 mol/L but for water, which is pure.", "Against eight measured equilibria, ωB97M-V's net reactions are 28 kJ/mol (109%) too favourable for the four in which HF replaces a borate's OH, and 6 (47%) off on average for the rest."], "members": [{"member": "SiH₂(SiH₃)–SiH₃", "ωB97M-V": -72.9, "PBE0-D3(BJ)": -51.1, "r²SCAN-D4": -63.9, "LC-ωPBE-D3(BJ)": -58.8, "CCSD(T)": -66.5, "ωB97M-V in C-PCM": -77.0}, {"member": "SiH(SiH₃)(OH)–SiH₃", "ωB97M-V": -110.0, "PBE0-D3(BJ)": -87.0, "r²SCAN-D4": -100.7, "LC-ωPBE-D3(BJ)": -95.6, "CCSD(T)": -104.3, "ωB97M-V in C-PCM": -114.3}, {"member": "Si(SiH₃)(OH)₂–SiH₃", "ωB97M-V": -127.6, "PBE0-D3(BJ)": -106.6, "r²SCAN-D4": -122.2, "LC-ωPBE-D3(BJ)": -113.1, "CCSD(T)": -122.5, "ωB97M-V in C-PCM": -131.7}], "agreement": {"margin": 4.0, "all methods": {"on_each_member's_sign": {"agree": 3, "disagree": 0}, "on_each_pair's_order": {"agree": 3, "disagree": 0}}, "PBE0-D3(BJ) against ωB97M-V": {"on_each_member's_sign": {"agree": 3, "disagree": 0}, "on_each_pair's_order": {"agree": 3, "disagree": 0}, "mean_difference": 21.9, "mean_absolute_difference_as_percent_of_the_mean_size": 21.2, "mean_absolute_difference_in_changes_between_members_as_percent_of_their_mean_size": 3.7}, "r²SCAN-D4 against ωB97M-V": {"on_each_member's_sign": {"agree": 3, "disagree": 0}, "on_each_pair's_order": {"agree": 3, "disagree": 0}, "mean_difference": 7.9, "mean_absolute_difference_as_percent_of_the_mean_size": 7.6, "mean_absolute_difference_in_changes_between_members_as_percent_of_their_mean_size": 7.1}, "LC-ωPBE-D3(BJ) against ωB97M-V": {"on_each_member's_sign": {"agree": 3, "disagree": 0}, "on_each_pair's_order": {"agree": 3, "disagree": 0}, "mean_difference": 14.3, "mean_absolute_difference_as_percent_of_the_mean_size": 13.8, "mean_absolute_difference_in_changes_between_members_as_percent_of_their_mean_size": 0.7}, "CCSD(T) against ωB97M-V": {"on_each_member's_sign": {"agree": 3, "disagree": 0}, "on_each_pair's_order": {"agree": 3, "disagree": 0}, "mean_difference": 5.73, "mean_absolute_difference_as_percent_of_the_mean_size": 5.5, "mean_absolute_difference_in_changes_between_members_as_percent_of_their_mean_size": 2.4}, "ωB97M-V in C-PCM against ωB97M-V": {"on_each_member's_sign": {"agree": 3, "disagree": 0}, "on_each_pair's_order": {"agree": 3, "disagree": 0}, "mean_difference": -4.17, "mean_absolute_difference_as_percent_of_the_mean_size": 4.0, "mean_absolute_difference_in_changes_between_members_as_percent_of_their_mean_size": 0.4}}}]}